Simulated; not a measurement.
{"material": "amorphous SiO₂/largely crystalline HfO₂ with an oxide layer of 50% La and 50% Lu, at 10.9×10¹⁴ cations/cm²", "family": "thinner and thicker dipole layers between amorphous silica and largely crystalline hafnia", "design": {"dopant": "La", "codopant": "Lu", "share": 50, "cations": 12}, "added_cations_1e14_per_cm2": {"La": 5.44, "Lu": 5.44}, "method": "Learned potentials made this structure. NEP89 quenched the two films, and PET-MAD relaxed them, and then, with every mass set to 25 u, melted the middle of the stack at 5000 K, held it at 3200 K for 4.5 ps, cooled it to 1400 K in 9 ps and then to 100 K, and relaxed it. r²SCAN at 500 eV (PAW, Γ point, dipole correction) then relaxed it for up to 12 steps, towards 0.12 eV/Å. Atoms tagged 0 stayed where the potentials put them, and those tagged 2 moved as one body. The undoped stacks' and crystalline oxides' values were calculated beforehand in the DFT code, with the same PAW files. A threshold shift is the vacuum step of a blank, which is the same stack with a layer of HfO₂, less this stack's. The blank's layer has as many cations as this one. What HSE06 adds to the blank is taken from a blank with eight. No cell was tested for whether bonds still join the silica to the hafnia.", "check_against_measurements": "At this dose the method failed its check. With La, Al and Y, mean shifts from the blank were 0.37 V off, where predicting no shift gives 0.29, though the three came out in the measured order. From the stack with no layer, which wasn't the check's zero, they were 0.20 V off. The measured values were interpolated or scaled from other doses, and the other elements and quantities are unchecked at this one. Measured with La alone, in other stacks: −55 mV for each 10¹⁴/cm² (Suarez-Segovia et al., IEEE Electron Device Letters), and −0.35 V from a cap of unknown dose (Sato et al., VLSI Symposium 2008). No measured shift was compared for Lu.", "limits": "There is no silicon channel, gate metal or fixed charge, and the layer was put at the interface by hand. The potentials have no explicit long-range electrostatics. PET-MAD's energies favour large dipoles more than r²SCAN's do, so it probably exaggerates differences between layers. The slab's free faces can set its gap. The melt's height is fixed by an assumed volume for each oxide, which the added thickness mostly repeats.", "note": "This is one small glass. Its step scatters from glass to glass by 0.6 to 1.2 V, depending on the layer, so only the mean of many is a prediction. A state's shares are as the DFT code divides it among the atoms, and another division would give other shares.", "zero_of_the_shifts": "The blank only adds HfO₂ to HfO₂, which should shift nothing, yet its vacuum step lies 0.41 ± 0.05 V from that of the stack with no layer, for an unknown cause. So the zero of these shifts is unsure by about that much, and those from the blank were mostly more negative than the measured ones.", "threshold_shift_of_all_cells_V": {"mean": -0.626, "standard_error": 0.07, "cells": 127, "mean_from_the_stack_with_no_layer": -0.213}, "r2SCAN": {"vacuum_step_hafnia_less_silica_eV": -0.13, "slab_gap_eV": 4.117, "highest_filled_state_shares": {"O": 0.95, "Si": 0.0, "Hf": 0.05, "Lu": 0.0, "La": 0.0}, "lowest_empty_state_shares": {"O": 0.44, "Si": 0.08, "Hf": 0.02, "Lu": 0.04, "La": 0.42}, "threshold_shift_V": -1.663, "largest_force_left_eV_per_angstrom": 0.184, "dopants": {"La": {"effective_coordination_number": 4.8, "oxygen_bond_angstrom": 2.435, "share_of_its_oxygens_on_Si": 0.48, "share_of_its_oxygens_on_Hf": 0.45}, "Lu": {"effective_coordination_number": 4.82, "oxygen_bond_angstrom": 2.172, "share_of_its_oxygens_on_Si": 0.43, "share_of_its_oxygens_on_Hf": 0.33}}, "Si_O_Si_bridges": 39, "oxygens_on_one_Si": 18, "O_O_bonds": 0}, "structure_from_the_learned_potentials": {"cell_angstrom": [10.5, 10.5, 31.0], "elements": "O O O O O O Si Si Si O O O Si O Si Si Si Si O O O O O Si O O O Si O O Si O O O Si O O O Si O O Si O O O O O Si Si O Si O O O O O Si O O Si O Si O Si Si Si O O Si O O O O Hf Hf O Hf Hf O O Hf O O O Hf O O O O O O O Hf O Hf O O O O O Hf Hf O O O Hf Hf Hf O Hf O Hf O O O Hf O Hf O O O O O Hf O O O O O Hf O O Hf O Hf O O O Hf O O Hf Hf O O O Lu O O O O La O O O O Lu O Lu O Lu La La O La La O O O Lu O O Lu La", "tags": "110011000000110100011000011101011011011011000001000010111000010101010111122221121222212121222121212221222112111121121212212111122212111111112212111111111111111111111111111111", "positions_angstrom": [[8.639, 3.931, 14.968], [3.471, 7.149, 10.963], [2.245, 6.961, 6.128], [9.739, 0.756, 5.341], [0.574, 4.216, 10.61], [6.82, 9.849, 10.457], [4.377, 3.445, 6.909], [8.325, 4.834, 6.69], [2.793, 5.748, 7.056], [3.972, 4.904, 6.277], [1.731, 2.239, 8.979], [9.006, 8.667, 5.669], [8.075, 4.376, 18.283], [6.875, 6.07, 15.251], [6.05, 4.673, 8.917], [7.658, 0.385, 11.513], [5.438, 9.182, 6.745], [8.047, 7.608, 6.466], [8.058, 1.578, 7.112], [2.326, 2.502, 11.583], [5.992, 3.554, 14.815], [2.16, 9.079, 7.878], [0.265, 2.458, 6.918], [9.608, 6.411, 8.7], [4.755, 3.789, 8.469], [7.064, 4.049, 9.993], [1.587, 6.651, 13.533], [9.979, 9.478, 11.341], [3.973, 8.956, 6.07], [5.79, 3.746, 12.217], [6.451, 1.424, 6.99], [6.956, 1.761, 11.13], [1.286, 3.974, 13.687], [10.213, 9.863, 7.548], [4.953, 3.824, 13.585], [3.089, 4.585, 10.187], [1.187, 9.284, 5.471], [5.46, 6.0, 9.687], [2.142, 2.676, 13.254], [9.506, 5.06, 7.802], [9.079, 6.224, 10.212], [7.219, 4.481, 15.431], [5.422, 9.258, 8.388], [1.712, 4.614, 7.528], [3.032, 2.526, 6.795], [6.487, 8.022, 6.339], [5.645, 2.652, 6.278], [3.741, 6.055, 9.869], [9.346, 2.083, 6.252], [3.34, 6.514, 8.369], [2.411, 8.58, 6.343], [6.914, 4.845, 7.536], [7.752, 0.155, 13.1], [8.411, 7.38, 8.075], [0.574, 9.376, 10.066], [9.194, 0.354, 10.956], [1.912, 3.43, 10.281], [0.404, 7.352, 8.472], [8.251, 6.157, 5.752], [1.647, 2.975, 7.55], [6.047, 0.08, 6.186], [0.05, 2.555, 18.257], [5.942, 1.275, 8.522], [7.171, 3.334, 11.453], [10.173, 9.781, 5.927], [5.589, 10.488, 9.455], [8.738, 3.546, 5.768], [4.342, 0.244, 10.353], [0.667, 8.96, 8.492], [8.529, 3.613, 12.252], [1.347, 1.367, 13.694], [4.255, 5.258, 13.653], [4.507, 7.378, 18.104], [2.009, 4.46, 24.126], [9.006, 4.454, 24.133], [0.257, 0.318, 23.835], [0.262, 7.043, 25.228], [7.209, 9.918, 21.28], [5.338, 9.676, 22.047], [7.26, 5.569, 23.848], [8.763, 7.544, 19.691], [7.26, 0.32, 23.842], [5.511, 5.9, 25.659], [0.241, 3.04, 23.644], [3.758, 1.79, 25.228], [6.996, 1.353, 21.105], [2.007, 0.65, 25.645], [4.435, 9.404, 19.768], [5.505, 3.088, 25.612], [1.934, 9.486, 21.911], [2.017, 8.343, 25.591], [3.776, 8.292, 23.639], [0.253, 1.792, 25.227], [6.616, 0.864, 17.696], [3.767, 7.045, 25.227], [1.116, 2.188, 17.105], [9.012, 8.34, 25.605], [8.961, 4.235, 21.97], [2.013, 5.903, 25.651], [2.0, 3.09, 25.594], [5.512, 9.705, 24.123], [0.286, 3.432, 21.481], [9.008, 0.645, 25.652], [3.761, 0.32, 23.833], [5.517, 8.342, 25.602], [7.272, 3.208, 21.486], [5.207, 6.796, 16.304], [5.511, 4.454, 24.135], [7.172, 7.648, 20.875], [5.408, 9.692, 18.035], [1.996, 4.458, 22.003], [3.01, 6.024, 18.451], [5.503, 0.645, 25.65], [9.081, 8.516, 17.794], [10.165, 6.502, 20.715], [7.256, 1.791, 25.235], [6.219, 8.647, 16.454], [9.008, 9.704, 24.125], [4.171, 5.082, 16.827], [9.015, 5.898, 25.656], [3.766, 3.041, 23.646], [9.933, 1.02, 18.624], [3.764, 5.567, 23.843], [0.314, 0.187, 21.09], [6.957, 4.235, 17.065], [3.641, 4.29, 19.465], [3.185, 9.209, 13.119], [8.999, 3.088, 25.61], [7.254, 3.038, 23.65], [2.01, 9.709, 24.119], [5.478, 4.181, 21.914], [0.258, 5.566, 23.842], [3.468, 0.185, 20.936], [1.374, 9.171, 16.295], [3.576, 3.39, 21.313], [9.738, 1.796, 21.28], [9.027, 9.86, 22.035], [1.508, 7.462, 18.772], [1.23, 7.641, 20.723], [3.057, 6.71, 20.593], [0.256, 8.291, 23.642], [7.264, 7.045, 25.234], [8.474, 10.469, 17.713], [7.266, 8.289, 23.644], [9.252, 3.399, 17.749], [10.283, 8.998, 20.105], [0.243, 7.503, 16.92], [0.412, 9.648, 12.614], [8.933, 8.312, 11.648], [4.018, 0.526, 17.462], [7.206, 3.756, 19.51], [7.876, 8.577, 14.479], [8.514, 5.906, 18.483], [3.706, 2.76, 13.775], [1.903, 0.128, 19.634], [6.327, 7.602, 12.503], [1.93, 0.262, 17.539], [2.074, 1.844, 21.573], [1.398, 8.636, 14.22], [9.866, 7.728, 14.898], [7.209, 7.557, 10.667], [2.497, 10.477, 11.507], [9.436, 1.86, 14.266], [3.776, 7.332, 15.138], [5.041, 2.759, 18.054], [4.972, 7.298, 21.558], [1.618, 5.813, 16.882], [0.626, 3.39, 19.508], [4.416, 1.844, 20.276], [4.224, 7.36, 12.929], [7.32, 9.568, 19.279], [8.812, 0.223, 15.762], [2.5, 5.403, 15.004], [10.258, 5.413, 12.315]]}, "structure_after_r2SCAN": {"cell_angstrom": [10.5, 10.5, 31.0], "elements": "O O O O O O Si Si Si O O O Si O Si Si Si Si O O O O O Si O O O Si O O Si O O O Si O O O Si O O Si O O O O O Si Si O Si O O O O O Si O O Si O Si O Si Si Si O O Si O O O O Hf Hf O Hf Hf O O Hf O O O Hf O O O O O O O Hf O Hf O O O O O Hf Hf O O O Hf Hf Hf O Hf O Hf O O O Hf O Hf O O O O O Hf O O O O O Hf O O Hf O Hf O O O Hf O O Hf Hf O O O Lu O O O O La O O O O Lu O Lu O Lu La La O La La O O O Lu O O Lu La", "tags": "110011000000110100011000011101011011011011000001000010111000010101010111122221121222212121222121212221222112111121121212212111122212111111112212111111111111111111111111111111", "positions_angstrom": [[8.487, 4.516, 14.768], [3.471, 7.157, 10.942], [2.245, 6.961, 6.128], [9.739, 0.756, 5.341], [0.516, 4.222, 10.609], [6.954, 9.839, 10.302], [4.377, 3.445, 6.909], [8.325, 4.834, 6.69], [2.793, 5.748, 7.056], [3.972, 4.904, 6.277], [1.731, 2.239, 8.979], [9.006, 8.667, 5.669], [7.71, 4.669, 17.937], [6.419, 6.385, 14.875], [6.05, 4.673, 8.917], [7.693, 0.374, 11.431], [5.438, 9.182, 6.745], [8.047, 7.608, 6.466], [8.058, 1.578, 7.112], [2.223, 2.451, 11.588], [5.917, 3.74, 14.559], [2.16, 9.079, 7.878], [0.265, 2.458, 6.918], [9.608, 6.411, 8.7], [4.755, 3.789, 8.469], [7.078, 4.061, 9.979], [1.369, 6.526, 13.32], [10.023, 9.501, 11.323], [3.973, 8.956, 6.07], [5.593, 3.552, 12.018], [6.451, 1.424, 6.99], [6.976, 1.71, 10.95], [1.032, 3.812, 13.641], [10.213, 9.863, 7.548], [4.796, 3.836, 13.381], [3.055, 4.567, 10.186], [1.187, 9.284, 5.471], [5.439, 5.99, 9.675], [2.018, 2.582, 13.25], [9.506, 5.06, 7.802], [9.034, 6.221, 10.181], [6.983, 4.867, 15.109], [5.422, 9.258, 8.388], [1.712, 4.614, 7.528], [3.032, 2.526, 6.795], [6.487, 8.022, 6.339], [5.645, 2.652, 6.278], [3.723, 6.034, 9.871], [9.346, 2.083, 6.252], [3.34, 6.514, 8.369], [2.411, 8.58, 6.343], [6.914, 4.845, 7.536], [7.574, 0.093, 12.984], [8.411, 7.38, 8.075], [0.594, 9.42, 10.031], [9.274, 0.416, 11.013], [1.847, 3.433, 10.297], [0.404, 7.352, 8.472], [8.251, 6.157, 5.752], [1.647, 2.975, 7.55], [6.047, 0.08, 6.186], [-0.379, 2.835, 17.842], [5.942, 1.275, 8.522], [7.076, 3.253, 11.392], [10.173, 9.781, 5.927], [5.647, 10.483, 9.45], [8.738, 3.546, 5.768], [4.456, 0.204, 10.429], [0.667, 8.96, 8.492], [8.361, 3.519, 12.297], [1.346, 1.258, 13.799], [4.062, 5.249, 13.33], [4.104, 7.042, 18.112], [1.503, 4.673, 23.638], [8.5, 4.667, 23.644], [-0.249, 0.532, 23.346], [-0.244, 7.256, 24.739], [6.726, 10.142, 20.88], [4.806, 9.863, 21.542], [6.754, 5.782, 23.359], [8.294, 7.838, 19.278], [6.754, 0.533, 23.353], [5.005, 6.113, 25.17], [-0.265, 3.253, 23.155], [3.252, 2.004, 24.739], [6.484, 1.563, 20.611], [1.501, 0.864, 25.156], [4.046, 9.577, 19.169], [5.0, 3.301, 25.124], [1.407, 9.738, 21.386], [1.511, 8.556, 25.102], [3.27, 8.506, 23.151], [-0.253, 2.005, 24.738], [6.404, 1.162, 17.239], [3.261, 7.259, 24.739], [0.521, 2.47, 16.545], [8.506, 8.554, 25.116], [8.465, 4.475, 21.506], [1.507, 6.117, 25.162], [1.494, 3.303, 25.105], [5.006, 9.918, 23.635], [-0.233, 3.659, 21.029], [8.502, 0.858, 25.164], [3.255, 0.533, 23.344], [5.011, 8.555, 25.114], [6.799, 3.4, 21.046], [4.843, 6.803, 16.264], [5.006, 4.668, 23.647], [6.665, 7.89, 20.374], [5.118, 10.13, 17.579], [1.5, 4.612, 21.543], [2.401, 6.039, 18.268], [4.997, 0.858, 25.162], [8.552, 8.713, 17.232], [9.496, 6.889, 20.55], [6.75, 2.005, 24.746], [5.624, 8.734, 16.275], [8.502, 9.918, 23.637], [3.79, 4.961, 16.486], [8.509, 6.111, 25.168], [3.26, 3.254, 23.158], [9.694, 1.285, 18.346], [3.258, 5.78, 23.354], [-0.129, 0.516, 20.442], [6.582, 4.757, 16.738], [3.121, 4.352, 19.134], [3.224, 9.164, 13.095], [8.493, 3.302, 25.122], [6.748, 3.251, 23.161], [1.504, 9.922, 23.631], [4.986, 4.359, 21.445], [-0.248, 5.779, 23.353], [3.034, 0.267, 20.386], [1.091, 9.186, 16.137], [3.067, 3.459, 20.95], [9.184, 2.064, 20.751], [8.578, 10.085, 21.522], [0.856, 7.38, 18.55], [0.647, 7.878, 20.473], [2.427, 6.87, 20.352], [-0.25, 8.504, 23.153], [6.758, 7.258, 24.746], [8.222, 10.712, 17.439], [6.76, 8.503, 23.156], [8.709, 3.508, 17.385], [9.845, 9.261, 19.521], [-0.199, 7.538, 16.66], [0.516, 9.566, 12.545], [8.94, 8.358, 11.52], [3.687, 0.93, 16.984], [6.767, 4.103, 19.12], [7.706, 8.661, 14.356], [8.359, 6.122, 18.112], [3.566, 2.807, 13.779], [1.562, 0.312, 19.016], [6.345, 7.658, 12.344], [1.595, 0.54, 16.935], [1.458, 1.994, 21.031], [1.421, 8.484, 14.134], [9.677, 7.721, 14.581], [7.23, 7.598, 10.52], [2.557, 10.427, 11.492], [9.416, 2.247, 14.329], [3.44, 7.257, 15.012], [4.673, 3.079, 17.672], [4.491, 7.436, 20.964], [1.242, 5.89, 16.542], [0.205, 3.756, 19.016], [3.942, 1.96, 19.914], [4.312, 7.353, 12.866], [6.968, 9.851, 18.892], [8.693, 0.504, 15.559], [2.294, 5.287, 14.82], [10.083, 5.498, 12.33]]}, "run_times": ["melt and quench of 2 cells with the learned potential PET-MAD, 64 runs (174 atoms): 2,757 to 5,370 s each on 4 vCPUs (AMD EPYC, Intel Xeon).", "r²SCAN relaxation, 128 runs (174 atoms): 119 to 1,285 s each on 16 vCPUs (AMD EPYC, Intel Xeon).", "HSE06 single point, 3 runs (174 atoms): 583 to 1,109 s each on 16 vCPUs (AMD EPYC, Intel Xeon)."]}